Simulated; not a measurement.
{"formula": "VSb(PO4)2", "space_group": "P2_1/m", "property": "effective masses", "method": {"name": "r²SCAN+U without spin–orbit coupling or phonons, as the bare bands' conductivity masses, averaged over each edge's carriers at 300 K", "program": "The DFT code and BoltzTraP2 26.3.1"}, "notes": ["A carrier's mass is the harmonic mean over directions.", "The distance to the next band is the least at one k-point, among the states within 0.1 eV of the edge.", "The moments are held in their order, which a real crystal may have lost at 300 K. Another order, even of nearly the same energy, can halve or double a heavy mass.", "Values are capped at 50 mₑ. A heavier mass is only rough, and the interpolation's noise can make it far too light.", "These masses can depend strongly on the U, and with the same U two codes differed by a quarter in one of our tests. Real carriers in such a crystal may hop as small polarons, which are left out.", "Coordinates of k are in the reciprocal axes of the conventional cell.", "The remaining notes are on the crystal's structure and ground state.", "In our tests on oxides, the gap in r²SCAN with a U missed measured ones by 0.5 eV on average, and was about as often too wide as too narrow.", "r²SCAN+U can choose the wrong magnetic order, or give one to a crystal that really has none."], "caution": "Some of these results are doubtful; see the notes after them.", "values": {"electron_mass_mₑ": 5.1, "electron_masses_by_direction_mₑ": {"along b": 2.0, "along a": 10, "normal to the ab plane": "over 50"}, "electron_density_of_states_mass_mₑ": 6.0, "effective_density_of_conduction_states_at_300_K_per_cm3": 3.7e+20, "conduction_bottom_at": "zone-boundary point k = (0.5, 0, −0.5)", "distance_to_the_next_conduction_band_of_its_spin_eV": 1.02, "hole_mass_mₑ": 41, "hole_masses_by_direction_mₑ": {"at 4° from a": 23, "along b": 40, "at 4° from the normal to the ab plane": "over 50"}, "hole_density_of_states_mass_mₑ": 14, "effective_density_of_valence_states_at_300_K_per_cm3": 1.4e+21, "valence_top_at": "Γ", "distance_to_the_next_valence_band_of_its_spin_eV": 0.22}, "structure": {"cell": {"a": 4.904, "b": 5.867, "c": 11.098, "beta": 102.43}, "sites": [["V", "2e", 0.0508, 0.25, 0.3063], ["Sb", "2e", 0.4999, 0.25, 0.7821], ["P", "2e", 0.5435, 0.25, 0.1244], ["P", "2e", 0.8989, 0.25, 0.5759], ["O", "2e", 0.2198, 0.25, 0.6199], ["O", "2e", 0.2688, 0.25, 0.1653], ["O", "2e", 0.5213, 0.25, 0.9886], ["O", "2e", 0.8221, 0.25, 0.4373], ["O", "4f", 0.2217, 0.5394, 0.3672], ["O", "4f", 0.2643, 0.5489, 0.8085]], "relaxed_in": "r²SCAN+U (U = 1 eV on V)", "starting_structure": "a calculated one from the Materials Project"}, "ground_state": {"method": "r²SCAN+U", "program": "dft", "energy_above_hull_meV_per_atom": 79, "magnetic_order": "antiferromagnetic"}, "notes_on_the_results": {"notes": ["Electrons, whose edge lies at the zone-boundary point k = (0.5, 0, −0.5): 2.05 mₑ along b, 10.4 along a and 15000 normal to the ab plane, with a harmonic mean of 5.14. Their density-of-states mass, with all bands and valleys, is 5.98 mₑ. At the edge's own wavevector, the next band of its spin lies 1.16 eV higher. Among the states within 0.1 eV of the edge, that vertical distance falls to about 1.02 eV.", "Holes, whose edge lies at Γ: 23.1 mₑ at 4° from a, 40.4 along b and 200 at 4° from the normal to the ab plane, with a harmonic mean of 41.0. Their density-of-states mass, with all bands and valleys, is 14.4 mₑ. At the edge's own wavevector, the next band of its spin lies 0.38 eV lower. Among the states within 0.1 eV of the edge, that vertical distance falls to about 0.22 eV.", "HSE06 puts the valence top at zone-boundary point k = (0.5, 0.5, 0), so the holes' masses may differ from these.", "The gap of these bands, 1.61 eV, is well under HSE06's, 3.18, but HSE06 can overstate the gaps of such compounds, so either may be the nearer."], "on_the_method": {"known_error": "We have no test on magnets or on bands as narrow as its electrons' and holes', whose masses depend strongly on the functional and the U, and whose real carriers often hop as small polarons."}}, "run_times": {"this_property": ["r²SCAN+U single point with band energies, 4 runs (24 atoms, 140 k-points, spin-polarised): from 66 s (bands at 121 k-points) to 2.3 min (bands at 320 k-points) on 16 vCPUs (AMD EPYC), summing to 6.7 min.", "BoltzTraP2, band interpolation and Boltzmann transport (24 atoms, 6 bands, 136 irreducible k-points): 4 s on 4 vCPUs (AMD EPYC).", "Together these used 1.8 vCPU-hours."]}}